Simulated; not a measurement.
{"formula": "AuGe13Si17P", "space_group": "Pm", "property": "Mössbauer parameters", "of": {"nucleus": "197Au"}, "method": {"name": "r²SCAN", "program": "dft", "known_error": "Those of linear gold(I) were 11 to 38% too small, and those of square-planar gold(III) up to 1.9 mm/s off, most of all where the measured one is near zero."}, "notes": ["Spin–orbit coupling is left out, which can move the gradients at and beside Au. In our tests it moved some heavy elements' by next to nothing, and Bi's in Bi₂Se₃ by over half.", "The line was fitted to shifts from −1.47 to +2.45 mm/s, so one outside that range may be further off."], "values": {"sites": {"Au": {"isomer_shift_mm_per_s": null, "quadrupole_splitting_mm_per_s": -2.77, "Vzz_1e21_V_per_m2": -25.9, "asymmetry": 0.21, "Vzz_axis": "towards a neighbouring P"}}}, "structure": {"cell": {"a": 5.531, "b": 3.896, "c": 31.379, "beta": 90.97}, "sites": [["Au", "1a", -0.0058, 0, -0.0015], ["Ge", "1a", 0.0336, 0, 0.7513], ["Ge", "1a", -0.0038, 0, 0.2532], ["Ge", "1a", 0.021, 0, 0.5038], ["Ge", "1a", 0.2395, 0, 0.1887], ["Ge", "1a", 0.2884, 0, 0.8157], ["Ge", "1a", 0.2629, 0, 0.4391], ["Ge", "1a", 0.2866, 0, 0.6881], ["Ge", "1b", 0.4698, 0.5, 0.0654], ["Ge", "1b", 0.4917, 0.5, 0.317], ["Ge", "1b", 0.5374, 0.5, 0.9394], ["Ge", "1b", 0.5509, 0.5, 0.8149], ["Ge", "1b", 0.7583, 0.5, 0.5036], ["Ge", "1b", 0.7349, 0.5, 0.2524], ["Si", "1a", -0.0233, 0, 0.1267], ["Si", "1a", -0.0018, 0, 0.3776], ["Si", "1a", 0.0236, 0, 0.6264], ["Si", "1a", 0.0449, 0, 0.8782], ["Si", "1a", 0.2188, 0, 0.066], ["Si", "1a", 0.2409, 0, 0.3169], ["Si", "1a", 0.2742, 0, 0.5665], ["Si", "1b", 0.5176, 0.5, 0.5668], ["Si", "1b", 0.4903, 0.5, 0.1886], ["Si", "1b", 0.5142, 0.5, 0.4397], ["Si", "1b", 0.5388, 0.5, 0.6888], ["Si", "1b", 0.7479, 0.5, 0.0076], ["Si", "1b", 0.7834, 0.5, 0.751], ["Si", "1b", 0.7339, 0.5, 0.128], ["Si", "1b", 0.7796, 0.5, 0.6272], ["Si", "1b", 0.7564, 0.5, 0.3787], ["Si", "1b", 0.8017, 0.5, 0.8785], ["P", "1a", 0.2747, 0, 0.9385]], "relaxed_in": "r²SCAN", "starting_structure": "a calculated one from the Open Quantum Materials Database"}, "ground_state": {"method": "r²SCAN", "program": "dft", "energy_above_hull_meV_per_atom": 44, "magnetic_order": "none"}, "notes_on_the_results": {"notes": ["The parameters are for atoms at rest. Velocities are for the γ ray of 77.3 keV. The splitting has the sign of eQVzz, for the ground level's tabulated quadrupole moment Q of +547 mb (Stone, IAEA, INDC(NDS)-0833, 2021).", "At Au the isomer shift comes out as +4.39 mm/s.", "By Löwdin's projections in the DFT code, Au's d orbitals hold 9.53 electrons, and dxy + dx²−y² − (dxz + dyz)/2 − dz² is −0.04, with z along the axis of Vzz. These counts move charge from anions to cations, so they compare only between sites with like neighbours, and to about 0.03 electron. A positive imbalance makes Vzz more positive, but uneven p orbitals, which aren't counted, often outweigh it.", "The isomer shift is against a source in Pt, from the density at the nucleus by a straight line that is fitted to the measured shifts of 12 sites. It misses those by nearly a fifth of their range, so the shift isn't given as a value."]}, "run_times": {"this_property": ["r²SCAN single point with electric field gradients (32 atoms, 160 k-points): 2.5 min on 16 vCPUs (Intel Xeon).", "r²SCAN single point with electric field gradients on a coarser k-mesh as a check (32 atoms, 80 k-points): 2.3 min on 4 vCPUs (Intel Xeon).", "r²SCAN single point (32 atoms, 140 k-points): 90 s on 16 vCPUs (AMD EPYC).", "Together these used 73 vCPU-minutes."]}}